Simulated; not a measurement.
{"title": "A matched pair for the selective deposition of Mo: MoOCl₄, with BuPO₃H₂ as the inhibitor, on Mo(110) and on SiO₂", "precursor": "MoOCl₄ [tetrachlorooxomolybdenum]", "inhibitor": "BuPO₃H₂ [butylphosphonic acid]", "co-reactant": "H₂ [hydrogen]", "series": ["Selective deposition: each precursor, after BuPO₃H₂ [butylphosphonic acid], on two surfaces. The first is bare Mo(110), and the second is amorphous SiO₂ with 4.1 OH per nm²", "Selective deposition: MoOCl₄ [tetrachlorooxomolybdenum], after each inhibitor, on two surfaces. The first is bare Mo(110), and the second is amorphous SiO₂ with 4.1 OH per nm²"], "method": "Plane-wave PAW DFT, on periodic slabs. Learned potentials quenched any glass and proposed the poses and paths, and r²SCAN+rVV10 refined the lowest, so it gives the structures, bond lengths and charges. The other functionals' energies are single points on those structures, with hybrids only where the slab has a gap. A lower pose or path may exist, and only a few sorts of first reaction were searched. On a layer those were up to three sorts at what is left of the surface, and one attack on the inhibitor.", "known_errors": "Such calculations failed our test of whether they predict a measured selectivity. A kinetic rule, which we fixed beforehand, turned their energies into a call of growth on one surface, on the other, or with no selectivity. It was right for 22 of 50 published cases (44%), where always saying “no selectivity” is right for 25. Of the 25 selective cases it got 6 and had 3 backwards, and it called 9 of the other 25 selective. Where all the functionals agreed it was right for 19 of 38. On 24 further cases it got 11, as does that same guess. This tests the slabs, the energies and that rule together, and says nothing of any one energy's accuracy. The simpler comparisons of rates that are given here weren't tested themselves, and neither they nor the methods' agreement should be read as a forecast of whether or where a film grows. Each surface is one small, ideal patch, which is taken to stay as it is. A rate is that of the most reactive site that was found, however scarce, so a face with few such sites can seem as reactive as one with many. Steps, grain boundaries, dirt, later reactions, the precursor's decomposition in the gas and the growth of nuclei are left out, so a ratio of first steps' rates isn't a film's selectivity. This method's transition states missed our check against measurements: r²SCAN+rVV10 put 18 of 19, mostly of small molecules on silicon and metals, lower against the gas than experiments do, and was off by 0.38 eV on average (76% of their mean size, or 3.7 decades in a rate at 250 °C), and rev-vdW-DF2 by 0.30 eV (59%). A second check judged r²SCAN+rVV10's mean errors by pass marks that we fixed beforehand. Its measurements are mostly of small molecules, and its desorptions mostly of weakly bound ones, near 200 K. The 55 free-energy barriers to desorption from metals were 22% off, mostly too high, which passes, but is no better than guessing one value for all (rev-vdW-DF2 was 30% off, mostly too low, and misses). Without Au and Ag r²SCAN+rVV10's error is 32%, which would miss. The 31 on bare oxides and graphite were 18% off, which passes (rev-vdW-DF2 was 29% off, and misses). The 20 prefactors of desorption were 1.5 decades off, mostly too high, which only just passes, but is no better than guessing one value for all. The 16 free-energy barriers to a first reaction on metals were 26% off, mostly too low, which misses (rev-vdW-DF2 was 26% off, mostly too low, and misses). The 14 free-energy barriers to a layer's decomposition on metals were 51% off, mostly too high, which misses, and is no better than guessing one value for all (rev-vdW-DF2 was 50% off, and misses). The worst was four times too high, in a perfect layer that left its fragments no free site, and 3 more layers gave no value. The 10 chances that a precursor reacts at a collision were 4.2 decades off, too high in 8, which misses, and is no better than guessing one value for all (rev-vdW-DF2 was 4.0 decades off, too high in 8, and misses). About half of those references are our estimates from the dose that saturates a face, whereas the calculation is for its best site. The 12 chances that H₂ or CH₄ reacts at a collision with a metal were 1.6 decades off, too high in 12, which passes (rev-vdW-DF2 was 1.0 decades off, too high in 10, and passes). The 43 full layers' densities were 27% off, which misses. On metals the outcome was right for 42 of 43 molecules that react on heating, and 18 of 27 that leave whole, which misses. Another 5 of its slowest cases hadn't ended. No rate was checked for a precursor of Mo, Ru or Hf, on a native oxide, or for any precursor on a layer. The SiO₂ slab isn't in its lowest form. The values here count from the slab as it was prepared, unless they say otherwise.", "definitions": "Energies are electronic ones, in eV, with no zero-point term. A binding energy, a top and a reaction energy count from the surface and the molecule apart, and are negative where they lie lower. A reaction's top is its highest saddle, or what stands in for one, and its products may lie higher still. Its barrier is that top above the whole molecule's bound state, as it's given. No barrier was searched between that state and the gas or a path's start, so the desorption barrier is taken as the binding's size. A reaction's values are those of the site where its path was followed, and its product may lie lower at another. A table of the fastest reaction's rates takes each method's own fastest at each temperature. But on a layer each reaction's way in from the gas was followed too, and gives the top where it's the harder step. A layer's loss counts from the intact layer, with any co-reactant apart. It's that of one of the better-held molecules, so a weaker one may go sooner, and the last ones later. A method that has no value for it is given r²SCAN+rVV10's in the fates. Those and the uptakes are a freshly dosed layer's, before any co-reactant. A star marks what is bound to the surface, and ·H a molecule or ligand that has taken up a hydrogen.", "rates": {"about": "Rates are by transition-state theory, from each named method's energies on r²SCAN+rVV10's structures, with a value for each temperature. The spread is the range of the methods' logarithms. rev-vdW-DF2 and optB88-vdW are close kin, so their agreement shows little. Gases are ideal, with their translation, rigid rotation, symmetry number and spin. Calculated vibrations are r²SCAN+rVV10's harmonic ones, of the whole molecule and of the surface's light atoms that it engages. A small imaginary one counts as real, and any under 50 cm⁻¹ is raised to that. Vibrations from the clean face are r²SCAN+rVV10's harmonic ones for the same sort of state without the inhibitor, so they leave out any entropy that crowding takes. Estimated vibrations come from a rule of ours, which turns a gas's rigid motions into soft vibrations and is fitted to calculated ones, so their prefactors are only typical ones. On 919 calculated states, most of them outside that fit, it misses the free energy's thermal part by 12% on average (about 13-fold in a rate at 280 °C), and by far more with bulky ligands, so it's shifted to match a like calculated state where there is one. Every site is taken to cover 0.2 nm², to match the calculated one, to ignore its neighbours and to trap each molecule that strikes it while it's empty. Desorption follows from that by detailed balance. “At once” marks a constant over kT/h, about 10¹³ s⁻¹, where this theory fails and no spread is given. A reaction's rate is how fast an unreacted site is converted for good, if that were its only reaction. A product can fall back until its by-product leaves, or until a further step uses it up, which is assumed to take a second. Only the time that a site spends unreacted is counted, so a rate can exceed that step's. A layer's group that leaves as a molecule counts as lost only once it's in the gas. An H atom that splits off an arriving molecule on a metal is assumed not to return. The rate includes the wait for a molecule, so it can't exceed the collisions, and methods that all reach that limit may still differ on the barrier. Tunnelling, other conformers and a weakly bound molecule's free gliding are left out, so the spread isn't the whole error. These are single steps on an ideal face, and not rates of growth.", "celsius": [250, 400, 550], "pressures_Pa": {"precursor": 10, "inhibitor": 100, "co-reactant": 100}}, "surfaces": {"Mo(110)": {"is": "bare Mo(110)", "work_function_eV": {"r²SCAN+rVV10": 4.74}}, "SiO₂": {"is": "amorphous SiO₂ with 4.1 OH per nm²", "note": "This is one patch of 1.5 nm² of one glass, whose sites differ from each other and from other patches'. It has strained small rings, and hollows about 5 Å deep.", "slab's_band_edges_from_the_vacuum_eV": {"r²SCAN+rVV10": {"highest_filled": -8.15, "lowest_empty": -1.93}, "HSE06-D3(BJ)": {"highest_filled": -9.09, "lowest_empty": -1.75}}}}, "precursor_on_the_clean_surfaces": {"Mo(110)": {"cell": "1.12 nm², 64 atoms before the gas, 3×3 k-points and 540 eV", "doubts": ["Some of these results are doubtful; see the notes after them."], "whole_molecule": "No adsorbed state in which it stays whole is given.", "fastest_reaction_by_r²SCAN+rVV10_at_400_C": {"equation": "MoOCl₄ → MoOCl₃* + Cl*", "doubts": ["Some of these results are doubtful; see the notes after them."], "sort": "scission of its Mo–Cl bond", "bader_charge_of_the_gas's_atoms_at_its_end_e": -2.13, "reaction_energy_eV": {"r²SCAN+rVV10": -7.1, "rev-vdW-DF2": -6.48, "optB88-vdW": -6.42, "spread": "0.68 eV (10%)"}, "vibrations": "calculated", "notes_on_the_results": {"doubts": ["No barrier was found on the path to its product, so its rate is an upper limit."]}}, "other_reactions": [{"equation": "MoOCl₄ → MoCl₄* + O*", "doubts": ["Some of these results are doubtful; see the notes after them."], "r²SCAN+rVV10": {"reaction_energy_eV": -8.04}, "notes_on_the_results": {"doubts": ["Its saddle is DFT's version of a proposed path's top, and wasn't joined to the reactants and the product, so a higher one may lie on the way.", "Its reaction energy is that of a lower form of the product, to which no way was calculated."]}}], "notes_on_the_results": {"doubts": ["No bound state of the whole molecule was found.", "The search for poses also met a reacted state (MoOCl₄ → MoOCl* + Cl* + Cl* + Cl*) at about -8.4 eV in r²SCAN+rVV10, below the bound molecule and every product on the surface that is given. No path to it is given, so the molecule may be held more firmly than these values and rates suggest."]}}, "SiO₂": {"cell": "1.45 nm², 101 atoms before the gas, 1×1 k-points and 540 eV", "whole_molecule": {"held_by": "1 bond between its Mo and the face's O and 1 hydrogen bond between its Cl and the face's H", "shortest_distances_Å": {"its Mo to the face's O": 2.42, "its Cl to the face's H": 2.36}, "its_most_stretched_bond": "Mo–Cl, by 4%", "bader_charge_of_the_bound_molecule_e": -0.02, "binding_energy_eV": {"r²SCAN+rVV10": -0.96, "rev-vdW-DF2": -0.78, "optB88-vdW": -0.95, "HSE06-D3(BJ)": -0.97, "ωB97M-V": -0.99, "spread": "0.21 eV (22%)"}, "vibrations": "calculated", "desorption": {"log10_prefactor_per_second_at_400_C": 17.2, "log10_rate_constant_per_second": {"r²SCAN+rVV10": [9.2, 11.0, 12.1], "rev-vdW-DF2": [10.9, 12.3, 13.2], "optB88-vdW": [9.3, 11.0, 12.1], "HSE06-D3(BJ)": [9.0, 10.9, 12.0], "ωB97M-V": [8.9, 10.7, 11.9], "spread": [2.0, 1.6, 1.3]}}}, "fastest_reaction_by_r²SCAN+rVV10_at_400_C": {"equation": "O–H* + MoOCl₄ → O–MoOCl₃* + HCl", "doubts": ["Some of these results are doubtful; see the notes after them."], "sort": "exchange of its Cl with the face's O–H", "lengths_at_its_top_Å": {"O–Mo, forming": 3.18}, "reaction_energy_with_the_by_product_in_the_gas_eV": {"r²SCAN+rVV10": 0.03, "rev-vdW-DF2": 0.08, "optB88-vdW": -0.03, "HSE06-D3(BJ)": -0.04, "ωB97M-V": -0.06, "spread": "0.14 eV"}, "the_same_with_the_product_settled_to_a_lower_form_which_the_rates_do_not_use_eV": {"r²SCAN+rVV10": -0.5, "rev-vdW-DF2": -0.35, "optB88-vdW": -0.5, "HSE06-D3(BJ)": -0.54, "ωB97M-V": -0.63, "spread": "0.28 eV (56%)"}, "desorption_barrier_of_the_by_product_eV": {"r²SCAN+rVV10": 0.5, "rev-vdW-DF2": 0.4, "optB88-vdW": 0.44, "HSE06-D3(BJ)": 0.42, "ωB97M-V": 0.36, "spread": "0.14 eV (28%)"}, "vibrations": "calculated", "log10_prefactor_per_second_at_400_C": 13.0, "notes_on_the_results": {"doubts": ["Its top is that of an earlier step, on the one way that DFT traced back from its path's start, and another way might be lower."]}}, "other_reactions": [{"equation": "O–H* + MoOCl₄ → O–MoCl₄(OH)*", "doubts": ["Some of these results are doubtful; see the notes after them."], "r²SCAN+rVV10": {"reaction_energy_eV": -0.13}, "notes_on_the_results": {"doubts": ["At 400 °C its product mostly falls back.", "Its product is only a shoulder just past the saddle, and no settled form of it was found."]}}]}}, "inhibitor_on_the_clean_surfaces": {"Mo(110)": {"cell": "1.12 nm², 64 atoms before the gas, 3×3 k-points and 540 eV", "whole_molecule": {"held_by": "2 bonds between its O and the face's Mo", "shortest_distances_Å": {"its O to the face's Mo": 2.25}, "its_most_stretched_bond": "P–O, by 4%", "bader_charge_of_the_bound_molecule_e": -0.18, "binding_energy_eV": {"r²SCAN+rVV10": -2.02, "rev-vdW-DF2": -1.75, "optB88-vdW": -1.84, "spread": "0.27 eV (13%)"}, "vibrations": "calculated", "desorption": {"log10_prefactor_per_second_at_400_C": 18.7, "log10_rate_constant_per_second": {"r²SCAN+rVV10": [-0.3, 3.9, 6.6], "rev-vdW-DF2": [2.2, 5.9, 8.2], "optB88-vdW": [1.3, 5.2]}}}, "fastest_reaction_by_r²SCAN+rVV10_at_400_C": {"equation": "BuPO₃H₂ → O₂P(OH)Bu* + H*, by O–H scission", "doubts": ["Some of these results are doubtful; see the notes after them."], "sort": "scission of its O–H bond", "lengths_at_its_top_Å": {"O–H, parting": 1.22}, "bader_charge_of_the_gas's_atoms_at_its_end_e": -1.27, "reaction_energy_eV": {"r²SCAN+rVV10": -3.9, "rev-vdW-DF2": -3.47, "optB88-vdW": -3.57, "spread": "0.43 eV (11%)"}, "vibrations": "calculated", "log10_prefactor_per_second_at_400_C": 12.9, "notes_on_the_results": {"doubts": ["Its reaction energy is that of a lower form of the product, to which no way was calculated."]}}, "other_reactions": [{"equation": "BuPO₃H₂ → C₄H₁₀O₃P* + H*, by C–H scission", "doubts": ["Some of these results are doubtful; see the notes after them."], "r²SCAN+rVV10": {"reaction_energy_eV": -2.58}, "notes_on_the_results": {"doubts": ["Its reaction energy is that of a lower form of the product, to which no way was calculated."]}}, {"equation": "BuPO₃H₂ → PC₄H₁₁O₂* + O*", "doubts": ["Some of these results are doubtful; see the notes after them."], "r²SCAN+rVV10": {"reaction_energy_eV": -3.51}, "notes_on_the_results": {"doubts": ["Its reaction energy is that of a lower form of the product, to which no way was calculated."]}}]}, "SiO₂": {"cell": "1.45 nm², 101 atoms before the gas, 1×1 k-points and 540 eV", "whole_molecule": {"held_by": "2 hydrogen bonds between its O and the face's H and 2 hydrogen bonds between its H and the face's O", "shortest_distances_Å": {"its O to the face's H": 1.61, "its H to the face's O": 1.77}, "bader_charge_of_the_bound_molecule_e": 0.02, "binding_energy_eV": {"r²SCAN+rVV10": -1.62, "rev-vdW-DF2": -1.52, "optB88-vdW": -1.73, "HSE06-D3(BJ)": -1.7, "ωB97M-V": -1.57, "spread": "0.21 eV (13%)"}, "vibrations": "calculated", "desorption": {"log10_prefactor_per_second_at_400_C": 20.5, "log10_rate_constant_per_second": {"r²SCAN+rVV10": [5.8, 9.1, 11.2], "rev-vdW-DF2": [6.8, 9.9, 11.8], "optB88-vdW": [4.8, 8.3, 10.5], "HSE06-D3(BJ)": [5.0, 8.5, 10.7], "ωB97M-V": [6.3, 9.5, 11.5], "spread": [2.0, 1.6, 1.3]}}}, "fastest_reaction_by_r²SCAN+rVV10_at_400_C": {"equation": "OH* + BuPO₃H₂ → O₂P(OH)Bu* + H₂O", "sort": "condensation of its O–H with the face's O–H group", "lengths_at_its_top_Å": {"O–H, parting": 1.57, "Si–O, parting": 2.0, "H–O, forming": 1.0, "Si–O, forming": 1.71}, "reaction_energy_with_the_by_product_in_the_gas_eV": {"r²SCAN+rVV10": -0.85, "rev-vdW-DF2": -0.8, "optB88-vdW": -0.96, "HSE06-D3(BJ)": -0.97, "ωB97M-V": -0.88, "spread": "0.17 eV (20%)"}, "the_same_with_the_product_settled_to_a_lower_form_which_the_rates_do_not_use_eV": {"r²SCAN+rVV10": -1.06, "rev-vdW-DF2": -1.01, "optB88-vdW": -1.19, "HSE06-D3(BJ)": -1.18, "ωB97M-V": -1.04, "spread": "0.18 eV (17%)"}, "desorption_barrier_of_the_by_product_eV": {"r²SCAN+rVV10": 0.46, "rev-vdW-DF2": 0.36, "optB88-vdW": 0.41, "HSE06-D3(BJ)": 0.38, "ωB97M-V": 0.41, "spread": "0.10 eV (22%)"}, "vibrations": "calculated", "log10_prefactor_per_second_at_400_C": 12.1}, "other_reactions": [{"equation": "BuPO₃H₂ → O₂P(OH)Bu* + H*, by O–H scission, opening one of the face's Si–O bonds", "doubts": ["Some of these results are doubtful; see the notes after them."], "r²SCAN+rVV10": {"reaction_energy_eV": -1.45}, "notes_on_the_results": {"doubts": ["At 400 °C its product mostly falls back.", "Its top has no imaginary vibration among the atoms that were moved, so it's very flat, or needs more of the face to move.", "Its reaction energy is that of a lower form of the product, to which no way was calculated."]}}]}}, "inhibitor_layers": {"Mo(110)": {"form": "a layer of PC₄H₁₀O₃ from BuPO₃H₂, held by O–Mo bonds (BuPO₃H₂ → PC₄H₁₀O₃* + ½ H₂)", "doubts": ["Some of these results are doubtful; see the notes after them."], "height_Å": 8.9, "bonds_to_the_face": {"O–Mo": {"for_each_molecule": 2.8, "mean_Å": 2.26}}, "share_of_the_face_hidden_from_above": 1.0, "widest_opening_from_above_Å": 0.0, "widest_opening_with_one_missing_Å": 0.2, "energy_of_adding_the_first_eV": {"r²SCAN+rVV10": -3.11, "rev-vdW-DF2": -2.81, "optB88-vdW": -2.94, "spread": "0.30 eV (10%)"}, "loss_by_heat": {"equation": "2 PC₄H₁₀O₃* → PC₄H₁₀O₂* + PC₄H₉O₃* + HO*", "doubts": ["An acid's layer on a metal may also decompose by C–H scission, which wasn't searched, and so may go far sooner than this.", "Some of these results are doubtful; see the notes after them."], "reaction_energy_eV": {"r²SCAN+rVV10": 0.24, "rev-vdW-DF2": 0.19, "optB88-vdW": 0.3, "spread": "0.11 eV (46%)"}, "vibrations": "calculated and estimated", "notes_on_the_results": {"doubts": ["By r²SCAN+rVV10 at 400 °C its product mostly falls back, so its rate of crossing is an upper limit on its decomposing by this path.", "In 2 PC₄H₁₀O₃* → PC₄H₁₀O₂* + PC₄H₉O₃* + HO* nothing was followed to the gas. Its products lie where the path ended, which may be far above their lowest places. So the molecule may decompose nearly as fast as it crosses that top.", "No result was reached for P–C scission, which might be fast."]}}, "loss_by_H₂": {"equation": "C₄H₁₀O₃P* + H₂ → BuPO₃H₂ + H*", "doubts": ["Some of these results are doubtful; see the notes after them."], "vibrations": "calculated", "notes_on_the_results": {"doubts": ["Another proposed path, which might be lower, came to nothing in DFT.", "A stretch of its way has no located saddle, and a higher one may lie there.", "This is of H₂'s binding. No bound state of the whole molecule was found.", "The layer is crowded, in that its weakest molecule gains 1.9 eV less than a lone one in r²SCAN+rVV10. Any one molecule's loss can relieve that, so a fast loss may only thin the layer."]}}, "notes_on_the_results": {"doubts": ["The program warned of the cell with 10 molecules (density in vacuum)."]}}, "SiO₂": {"form": "a layer of PC₄H₁₀O₃ from BuPO₃H₂, held by O–Si bonds, in place of some of the face's OH (BuPO₃H₂ + OH* → PC₄H₁₀O₃* + H₂O)", "molecules_in_the_cell": 5, "molecules_per_nm2": 3.4, "height_Å": 6.0, "bonds_to_the_face": {"O–Si": {"for_each_molecule": 1.0, "mean_Å": 1.62}}, "hydrogen_bonds": {"the face's O–H to its O": {"for_each_molecule": 0.2, "mean_Å": 1.59}, "its O–H to the face's O": {"for_each_molecule": 0.2, "mean_Å": 1.89}}, "share_of_the_face_hidden_from_above": 0.88, "widest_opening_from_above_Å": 2.2, "widest_opening_with_one_missing_Å": 2.9, "face's_protons_left_in_the_cell": {"O–H": 1}, "energy_of_adding_the_first_eV": {"r²SCAN+rVV10": -1.03, "rev-vdW-DF2": -1.0, "optB88-vdW": -1.17, "HSE06-D3(BJ)": -1.16, "ωB97M-V": -1.01, "spread": "0.17 eV (17%)"}, "loss_by_heat": {"equation": "C₄H₁₀O₃P* + H* → BuPO₃H₂", "doubts": ["Some of these results are doubtful; see the notes after them."], "note": "In r²SCAN+rVV10 its top is crossed far faster than this, and the rate is set by the escape of what leaves.", "reaction_energy_with_the_by_product_in_the_gas_eV": {"r²SCAN+rVV10": 3.76, "rev-vdW-DF2": 3.46, "optB88-vdW": 3.73, "HSE06-D3(BJ)": 3.72, "ωB97M-V": 3.72, "spread": "0.30 eV (8%)"}, "vibrations": "calculated", "notes_on_the_results": {"doubts": ["The layer is crowded, in that its weakest molecule gains 0.4 eV less than a lone one in r²SCAN+rVV10. Any one molecule's loss can relieve that, so a fast loss may only thin the layer.", "At the end of the path of C₄H₁₀O₃P* + H* → BuPO₃H₂, what should leave has given a proton away, and is still bonded to the face's Si. So that state isn't the equation's products, and no energy is given for those on the surface."]}}, "loss_by_H₂": {"equation": "C₄H₁₀O₃P* + H₂ → BuPO₃H₂ + H*", "doubts": ["Some of these results are doubtful; see the notes after them."], "vibrations": "calculated", "notes_on_the_results": {"doubts": ["The layer is crowded, in that its weakest molecule gains 0.4 eV less than a lone one in r²SCAN+rVV10. Any one molecule's loss can relieve that, so a fast loss may only thin the layer."]}}}}, "precursor_on_a_full_layer": {"Mo(110)": {"note": "These take the layer as given, though r²SCAN+rVV10 doesn't show it to stay at 400 or 550 °C.", "cell": "1.54 nm², with 250 atoms in the slab and its layer, 2×2 k-points and a cutoff of 540 eV", "doubts": ["Some of these results are doubtful; see the notes after them."], "whole_molecule": {"held_by": "the charge that it has traded with the surface, with no bond or hydrogen bond, going by distances", "shortest_distances_Å": {"its Mo to an inhibitor's H": 2.78}, "height_of_its_Mo_above_the_undisturbed_layer's_highest_heavy_atom_Å": 2.9, "bader_charge_of_the_bound_molecule_e": -0.73, "binding_energy_eV": {"r²SCAN+rVV10": -1.95, "rev-vdW-DF2": -1.63, "optB88-vdW": -1.84, "spread": "0.32 eV (16%)"}, "vibrations": "estimated", "desorption": {"log10_prefactor_per_second_at_400_C": 16.6, "log10_rate_constant_per_second": {"r²SCAN+rVV10": [-0.8, 3.1, 5.5], "rev-vdW-DF2": [2.3, 5.5, 7.5], "optB88-vdW": [0.2, 3.9, 6.2], "spread": [3.1, 2.4, 2.0]}}}, "note_on_the_rates": "They take the molecule to wait as the bound ion, whose coverage isn't known.", "notes_on_the_results": {"doubts": ["The bound precursor is partly or wholly an ion, with no bond to the face or the layer. Such ions repel, so this binding holds only for about one to a cell, and doesn't show that they would fill the sites. No hybrid checked that transfer of charge, which semilocal functionals tend to overstate."]}}, "SiO₂": {"cell": "1.45 nm², with 181 atoms in the slab and its layer, 1×1 k-points and a cutoff of 540 eV", "not_searched": ["The clean face's reaction O–H* + MoOCl₄ → O–MoCl₄(OH)* wasn't searched here."], "whole_molecule": {"held_by": "no bond or hydrogen bond, going by distances", "shortest_distances_Å": {"its Mo to an inhibitor's O": 2.58}, "height_of_its_Mo_above_the_undisturbed_layer's_highest_heavy_atom_Å": -2.4, "bader_charge_of_the_bound_molecule_e": -0.02, "binding_energy_eV": {"r²SCAN+rVV10": -0.88, "rev-vdW-DF2": -0.68, "optB88-vdW": -1.02, "HSE06-D3(BJ)": -0.96, "spread": "0.34 eV (39%)"}, "vibrations": "estimated", "desorption": {"log10_prefactor_per_second_at_400_C": 16.6, "log10_rate_constant_per_second": {"r²SCAN+rVV10": [10.6, 11.9, 12.8], "rev-vdW-DF2": [12.4, "at once", "at once"], "optB88-vdW": [9.2, 10.9, 11.9], "HSE06-D3(BJ)": [9.8, 11.3, 12.3], "spread": [3.2, null, null]}}}, "fastest_reaction_by_r²SCAN+rVV10_at_400_C": {"equation": "[C₄H₉O₃P]H* + MoOCl₄ → [C₄H₉O₃P]MoOCl₃* + HCl, where the inhibitor's group is in square brackets", "doubts": ["Some of these results are doubtful; see the notes after them."], "sort": "an attack at the inhibitor's own O–H", "lengths_at_its_top_Å": {"O–H, parting": 1.47, "H–Cl, forming": 1.4, "Mo–O, forming": 2.2}, "reaction_energy_with_the_by_product_in_the_gas_eV": {"r²SCAN+rVV10": -0.05, "rev-vdW-DF2": 0.04, "optB88-vdW": -0.25, "HSE06-D3(BJ)": -0.16, "spread": "0.29 eV"}, "vibrations": "calculated and estimated", "log10_prefactor_per_second_at_400_C": 12.6, "notes_on_the_results": {"doubts": ["Its saddle wasn't followed down to the reactants and the products.", "Its product's acid group has another O that could also bond to the Mo. That chelate wasn't searched for, and may be lower.", "In the learned potential its products didn't keep the equation's bonds while they lay together on the surface, so only their energy apart is given."]}}}}, "precursor_on_a_layer_with_one_molecule_missing": {"Mo(110)": {"note": "These take the layer as given, though r²SCAN+rVV10 doesn't show it to stay at 400 or 550 °C.", "cell": "1.54 nm², with 232 atoms in the slab and its layer, 2×2 k-points and a cutoff of 540 eV", "doubts": ["Some of these results are doubtful; see the notes after them."], "not_searched": ["The products of scission of its Mo–O bond didn't keep their bonds as DFT relaxed them."], "whole_molecule": {"held_by": "the charge that it has traded with the surface, with no bond or hydrogen bond, going by distances", "shortest_distances_Å": {"its Cl to an inhibitor's H": 2.58}, "height_of_its_Mo_above_the_undisturbed_layer's_highest_heavy_atom_Å": 1.6, "bader_charge_of_the_bound_molecule_e": -0.88, "binding_energy_eV": {"r²SCAN+rVV10": -2.65, "rev-vdW-DF2": -2.18, "optB88-vdW": -2.47, "spread": "0.47 eV (18%)"}, "vibrations": "estimated", "desorption": {"log10_prefactor_per_second_at_400_C": 16.6, "log10_rate_constant_per_second": {"r²SCAN+rVV10": [-7.6, -2.2, 1.2], "rev-vdW-DF2": [-3.1, 1.3, 4.1], "optB88-vdW": [-5.9, -0.8, 2.3], "spread": [4.5, 3.5, 2.9]}}}, "note_on_the_rates": "They take the molecule to wait as the bound ion, whose coverage isn't known. An empty site's rate, which is an upper limit, has a log10 of 3.6 at 400 °C in r²SCAN+rVV10.", "notes_on_the_results": {"doubts": ["The bound precursor is partly or wholly an ion, with no bond to the face or the layer. Such ions repel, so this binding holds only for about one to a cell, and doesn't show that they would fill the sites. No hybrid checked that transfer of charge, which semilocal functionals tend to overstate.", "The search met a form of the layer that lies 0.32 eV below the one that it was given, and its energies count from that."]}}, "SiO₂": {"cell": "1.45 nm², with 165 atoms in the slab and its layer, 1×1 k-points and a cutoff of 540 eV", "not_searched": ["The clean face's reaction O–H* + MoOCl₄ → O–MoCl₄(OH)* wasn't searched here."], "whole_molecule": {"held_by": "bonding of its Mo to an inhibitor's O and hydrogen bonding of its Cl to the face's H", "shortest_distances_Å": {"its Cl to the face's H": 2.21, "its Mo to an inhibitor's O": 2.17}, "height_of_its_Mo_above_the_undisturbed_layer's_highest_heavy_atom_Å": -2.9, "bader_charge_of_the_bound_molecule_e": -0.09, "binding_energy_eV": {"r²SCAN+rVV10": -1.31, "rev-vdW-DF2": -1.22, "optB88-vdW": -1.56, "HSE06-D3(BJ)": -1.48, "spread": "0.34 eV (26%)"}, "vibrations": "estimated", "desorption": {"log10_prefactor_per_second_at_400_C": 17.4, "log10_rate_constant_per_second": {"r²SCAN+rVV10": [5.6, 8.3, 9.9], "rev-vdW-DF2": [6.5, 8.9, 10.5], "optB88-vdW": [3.2, 6.4, 8.4], "HSE06-D3(BJ)": [3.9, 7.0, 8.8], "spread": [3.3, 2.5, 2.1]}}}, "other_reactions": [{"equation": "O–H* + MoOCl₄ → O–MoOCl₃* + HCl", "r²SCAN+rVV10": {"reaction_energy_with_the_by_product_in_the_gas_eV": 0.14}}]}}, "comparison": {"about": "These are calculated steps on ideal slabs, and no forecast of whether or where a film grows, even where the methods agree. A rule that we built on such steps called 22 of 50 published cases of selective deposition rightly (44%), where always saying “no selectivity” gets 25. What follows comes from the same states as the rates above. The precursor's uptake is how often an empty site gains it for at least a second. Where the bound molecule stays that long, every collision is assumed to count, less any that a calculated saddle before that state turns back. Otherwise it's the collisions times the chance of its likeliest reaction that leaves its central atom there. It has a range where a product can fall back or carry that atom off, or where the whole molecule, if it ignored its neighbours, would fill most sites but leaves within a second, as the further step that uses that state up takes a second or no time. Where r²SCAN+rVV10 has a by-product leave within that second, its calculated exit is the further step, and gives no range. By our own criterion the inhibitor stays where a lone molecule takes the layer's form within 100 s at 100 Pa, and then can't return to the gas within a second. A form that loses an H to a metal, or an acidic one to a bare metallic nitride's N or a metal's adsorbed O (whose hop to the metal is assumed), stays instead unless it's over 0.2 eV uphill in free energy, with that H adsorbed or gone as H₂ at 0.1 Pa, and always where we lack the H's energy. The layer is then taken to be complete, unless heat removes one of its molecules, or takes one over the top of a scission on a metal (other than a β hydrogen's), within a second, which may only thin it, and the precursor then has no rate. Nor has it where a form that wouldn't last crosses such a top, or loses one of two fragments other than H, sooner than it returns to the gas. Otherwise, where no form stays the surface is taken to be clean, though a few molecules may still break there, and where only another form does, whose layer wasn't calculated, the precursor has no rate. A layer is full by our own cut-off on what a further molecule gains, and a missing molecule's site is as it was before the inhibitor came. Further bonds, cross-links and reactions of a molecule's leftover ligands are left out, and only a few sorts of loss were searched. A form that has given off a by-product is assumed not to return, though on a hydroxylated oxide it might, by taking a neighbouring OH's proton.", "the_inhibitor's_fate": {"Mo(110)": {"note": "These leave out a possible way of decomposing, which wasn't searched.", "r²SCAN+rVV10": ["stays", "thins or decomposes", "thins or decomposes"], "rev-vdW-DF2": ["stays but may not fill its layer", "thins or decomposes", "thins or decomposes"], "optB88-vdW": ["stays", "thins or decomposes", "thins or decomposes"]}, "SiO₂": {"r²SCAN+rVV10": ["stays", "stays", "stays"], "rev-vdW-DF2": ["stays", "stays", "stays"], "optB88-vdW": ["stays", "stays", "stays"], "HSE06-D3(BJ)": ["stays", "stays", "stays"], "ωB97M-V": ["stays", "stays", "stays"]}}, "log10_of_the_precursor's_uptake_on_Mo(110)_over_that_on_SiO₂": {"without the inhibitor": {"r²SCAN+rVV10": [2.7, 3.1, 3.3], "rev-vdW-DF2": [3.6, 3.8, 3.8], "optB88-vdW": [2.4, 2.8, 3.0], "spread": [1.2, 1.0, 0.8]}}, "at_400_C": {"the inhibitor": "By r²SCAN+rVV10, on Mo(110) the inhibitor thins or decomposes, and on SiO₂ it stays. On Mo(110) heat breaks up a better-held molecule of the layer in very roughly 10^-2 s (2 PC₄H₁₀O₃* → PC₄H₁₀O₂* + PC₄H₉O₃* + HO*, +0.2 eV), though its fragments may rejoin. What that leaves can differ from the calculated gap.", "without the inhibitor": "By r²SCAN+rVV10, on Mo(110) the precursor is taken up by reacting (MoOCl₄ → MoOCl₃* + Cl*), at about 10^4 s⁻¹. On Mo(110) DFT didn't search for a barrier on the way to that path's start, so the rate may be too high. On SiO₂ the precursor is taken up by reacting (O–H* + MoOCl₄ → O–MoOCl₃* + HCl), at about 10^1 s⁻¹. On SiO₂ that reaction may have an easier way than the one that is given, so the rate may be too low. Its calculated uptake is at least tenfold faster on Mo(110) by all 3 methods. It's over 1 s⁻¹ on both by all 3 methods."}}, "run_times": {"about": "Measured hours of all the calculations that this pair draws on, most of which other records share. A card is a GPU.", "programs": ["dft", "dft", "PET-MAD-S 1.6.0", "dft-python", "simple-dftd3 1.7"], "r²SCAN+rVV10": {"core_hours": 2760.83, "card_hours": 0.63}, "rev-vdW-DF2": {"core_hours": 221.57}, "optB88-vdW": {"core_hours": 280.39}, "HSE06-D3(BJ)": {"core_hours": 29.63, "card_hours": 0.2}, "ωB97M-V": {"core_hours": 7.03, "card_hours": 0.37}, "searches, and other runs": {"core_hours": 1427.31, "card_hours": 0.27}}}